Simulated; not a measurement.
{"formula": "InNbF6", "space_group": "R-3", "property": "dielectric response", "method": {"name": "r²SCAN perturbation theory, at 0 K", "program": "dft"}, "notes": ["The indices and the reflectance, at normal incidence, hold well below the gap and above the vibrations, and the polarisability is by Clausius and Mossotti's relation. A single permittivity is a mean over directions, and the single index and the reflectance follow from the mean electronic permittivity. The principal indices are listed lowest first, and the birefringence is their spread.", "Tensors have x along a and y in the plane of a and b, and a Born tensor is that of the atom at its site's listed position, with a row for each direction of the field.", "The listed frequencies are harmonic, at Γ and transverse, with each degenerate set given once. Stability away from Γ wasn't calculated.", "The remaining notes are on the crystal's structure and ground state.", "The gap of a halide in r²SCAN is typically 25 to 35% too narrow, by our tests."], "caution": "Some of these results are doubtful; see the notes after them.", "structure": {"cell": {"a": 5.365, "c": 18.197}, "sites": [["In", "3a", 0, 0, 0], ["Nb", "3b", 0, 0, 0.5], ["F", "18f", -0.0133, 0.2814, 0.5614]], "relaxed_in": "r²SCAN", "starting_structure": "a calculated one, made by putting other elements into a structure from the Materials Project or the Crystallography Open Database and relaxing it with the learned potential PET-OMat"}, "values": {"static_permittivity": null, "electronic_permittivity": 2.61, "ionic_permittivity": null, "refractive_index": 1.62, "principal_refractive_indices": [1.593, 1.593, 1.658], "birefringence": 0.065, "reflectance_below_the_gap": 0.055, "electronic_polarisability_Å3_per_formula_unit": 12.6, "static_permittivity_tensor": null, "electronic_permittivity_tensor": [[2.54, 0, 0], [0, 2.54, 0], [0, 0, 2.75]], "born_charges_e": [{"site": "In", "mean": 1.84, "tensor": [[1.49, -0.16, 0], [0.16, 1.49, 0], [0, 0, 2.55]]}, {"site": "Nb", "mean": 5.61, "tensor": [[5.46, 0.41, 0], [-0.41, 5.46, 0], [0, 0, 5.91]]}, {"site": "F", "mean": -1.24, "tensor": [[-0.75, 0.24, 0.23], [0.32, -1.57, -0.98], [0.24, -0.95, -1.41]]}], "infrared_active_frequencies_cm-1": [36, 46, 107, 115, 212, 227, 558, 589], "permittivity_that_each_adds": null, "other_optical_frequencies_cm-1": [59, 90, 261, 271, 543, 658], "highest_polar_longitudinal_frequency_cm-1": 694}, "ground_state": {"method": "r²SCAN", "program": "dft", "energy_above_hull_meV_per_atom": 24, "magnetic_order": "none"}, "notes_on_the_results": {"notes": ["The static permittivity is too unsure to count as a result. It rests on a polar vibration so soft, at 36 cm⁻¹, that a small error in the forces would change it by more than a fifth. As calculated, the static permittivity would be 10.6 in the plane of a and b and 55.8 along c, with a mean of 25.7. The polar vibrations' mean frequency, weighted by what each adds and taken over inverse squares, is only roughly 39 cm⁻¹.", "The lowest optical vibration's kinetic energy is 62% In and 31% F, and the highest one's 100% F.", "The structure's symmetry forbids piezoelectricity.", "The remaining notes are on the crystal's structure and ground state.", "The crystal's relaxation moved far from the starting structure.", "The crystal lies 24 meV per atom above another structure of this formula, one from our own calculations in space group P2/c."], "on_the_method": {"known_error": "In our tests against measurements, in r²SCAN, electronic permittivities under 5, in transition metals' compounds, were typically 10% off (4 crystals)."}}, "run_times": {"this_property": ["r²SCAN DFPT Γ-point phonons, permittivity and Born charges with their ground state (8 atoms, 81 k-points, further k-points of its own for the field's response): 20 s on 16 vCPUs (AMD EPYC)."]}}